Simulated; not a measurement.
{"formula": "Mg2Cu", "space_group": "Fddd", "property": "relaxed structure and ground state", "method": {"name": "PBE", "program": "dft", "in_general": "The crystal is relaxed with density functional theory in a plane-wave PAW code, using PBE, a GGA functional, with spin. DFT starts from a learned potential's guess (PET-MAD or PET-OMat) where that lies near the starting structure, and from the starting structure too where the guess goes far. A few collinear magnetic orders are tried wherever a moment survives, and the relaxation keeps the starting symmetry unless such an order lowers it. All this is at 0 K, for perfectly ordered crystals, without zero-point energy, spin–orbit coupling, a Hubbard U or long-range dispersion forces."}, "values": {"volume_Å3_per_atom": 18.22, "density_g_per_cm3": 3.41, "formation_energy_eV_per_atom": -0.115, "band_gap_eV": 0.0, "magnetic_order": "none"}, "structure": {"origin_choice": 2, "cell": {"a": 5.278, "b": 9.045, "c": 18.324}, "sites": [["Mg", "16f", 0.125, 0.291, 0.125], ["Mg", "16g", 0.125, 0.125, 0.5412], ["Cu", "16g", 0.125, 0.125, 0.2515]], "relaxed_in": "PBE", "starting_structure": "a measured one from the Crystallography Open Database", "before_relaxation": {"space_group": "Fddd", "origin_choice": 2, "cell": {"a": 5.284, "b": 9.07, "c": 18.25}, "sites": [["Mg", "16f", 0.125, 0.286, 0.125], ["Mg", "16g", 0.125, 0.125, 0.536], ["Cu", "16g", 0.125, 0.125, 0.253]]}}, "measured": ["Measured at an unlisted temperature: a = 5.284 Å, b = 9.070 Å and c = 18.250 Å (Zeitschrift für Metallkunde 42, 321, 1951; COD 1525235). The relaxed volume is the same. In the measured cell, the relaxed fractional coordinates put every atom within 0.10 Å of its measured place."], "notes_on_the_results": {"notes": ["Relaxed Mg₂Cu: space group Fddd, 12 atoms in the primitive cell, 18.22 Å³ per atom, 3.41 g/cm³", "Neighbours: Mg1 has 4 Cu (2 at 2.73 and 2 at 2.76 Å) and 11 Mg at 3.00 to 3.41 Å. Mg2 has 4 Cu (2 at 2.72 and 2 at 2.75 Å) and 11 Mg at 3.02 to 3.41 Å. Cu has 2 Cu at 2.62 Å and 8 Mg at 2.72 to 2.76 Å.", "Formation energy: −0.115 eV per atom, from hcp Mg (space group P6_3/mmc) and fcc Cu (space group Fm-3m).", "Magnetism: no moments. No lower state came from starting with parallel spins.", "Band gap (PBE): none, so it is a metal. Its electrons could fill whole bands, but these overlap the next by at least 1.40 eV. The density of states at the Fermi level, averaged over about 0.1 eV, is 0.29 per eV per atom."]}, "run_times": {"this_calculation": ["PBE single point, 5 runs (12 atoms): from 10 s (189 k-points, light settings) to 23 s (48 k-points, spin-polarised) on 4 vCPUs, summing to 86 s.", "PBE relaxation, 2 runs (12 atoms): 7 s (192 k-points, 5 steps) and 7 s (384 k-points, 4 steps) on 16 vCPUs (AMD EPYC).", "PBE single point with band energies (12 atoms, 256 k-points, bands at 176 k-points): 10 s on 16 vCPUs (AMD EPYC).", "Together these used 12 vCPU-minutes."]}}